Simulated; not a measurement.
{"formula": "RbAgCdBr4", "space_group": "P2_1/m", "property": "spin–orbit splittings at the band edges", "method": {"name": "r²SCAN with spin–orbit coupling", "program": "dft", "known_error": "In our tests on 11 semiconductors with no atom heavier than tellurium, r²SCAN's split-off energies were typically 5% under the measured ones (in Carrier and Wei, arXiv:cond-mat/0403409), while its gaps are usually too narrow, and its spin splittings have had only one test against measurement (Sakano et al., arXiv:1205.3005)."}, "notes": ["The bands, and so the gap, were made self-consistent with spin–orbit coupling, with no atom moved.", "The crystal has an inversion, which with time reversal keeps every level twofold, so no band's spins are split.", "Coordinates of k are in the reciprocal axes of the conventional cell.", "The remaining notes are on the crystal's structure and ground state.", "r²SCAN+rVV10 puts Cu's and Ag's filled d levels too high, so such a compound's gap is typically 1 to 2 eV too narrow, and can close."], "values": {"r²SCAN_gap_without_the_coupling_eV": 2.79, "r²SCAN_gap_with_the_coupling_eV": 2.77, "valence_top_at": "near k = (0.12, 0, −0.42)", "conduction_bottom_at": "Γ", "valence_spin_splitting_meV": 0, "valence_spin_splitting_coefficient_α_eV_Å": 0, "conduction_spin_splitting_meV": 0, "conduction_spin_splitting_coefficient_α_eV_Å": 0}, "structure": {"cell": {"a": 6.807, "b": 7.443, "c": 8.947, "beta": 102.83}, "sites": [["Rb", "2e", 0.2139, 0.25, 0.0508], ["Ag", "2e", 0.296, 0.25, 0.6357], ["Cd", "2e", 0.7973, 0.25, 0.641], ["Br", "2e", 0.4921, 0.25, 0.4121], ["Br", "2e", 0.6351, 0.25, 0.8896], ["Br", "4f", 0.058, -0.0114, 0.7179]], "relaxed_in": "r²SCAN+rVV10", "starting_structure": "a calculated one from the Alexandria database"}, "ground_state": {"method": "r²SCAN+rVV10", "program": "dft", "energy_above_hull_meV_per_atom": 72, "magnetic_order": "none"}, "notes_on_the_results": {"notes": ["Without the coupling, neither edge is a threefold level that lies clear of the other bands, so no split-off energy is given."]}, "run_times": {"this_property": ["r²SCAN single point (14 atoms, 24 k-points): 13 s on 4 vCPUs (Intel Xeon).", "r²SCAN single point (14 atoms, 90 k-points): 33 s on 16 vCPUs (Intel Xeon).", "r²SCAN single point with band energies (14 atoms, 24 k-points, bands at 76 k-points): 13 s on 16 vCPUs (Intel Xeon).", "r²SCAN single point with band energies (14 atoms, 24 k-points, bands at 16 k-points): 18 s on 4 vCPUs (Intel Xeon).", "r²SCAN+SOC single point with band energies (14 atoms, 24 k-points, with a search for the band edges over many further k-points): 20 s on 16 vCPUs (Intel Xeon).", "Together these used 20 vCPU-minutes."]}}